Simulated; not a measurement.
{"formula": "Ba3AgAl4", "space_group": "Pmmn", "property": "electric field gradients and quadrupole couplings", "method": {"name": "r²SCAN", "program": "dft", "known_error": "In our tests on 74 crystals, 83 quadrupole couplings of various elements lay typically 10% from the measured ones, and within 25% four times in five, though small ones can be far off."}, "notes": ["The gradients are for atoms at rest. Vzz is the tensor's principal value of largest size. A coupling is the size of eQVzz/h, for the isotope's tabulated quadrupole moment Q (Stone, IAEA, INDC(NDS)-0833, 2021). A site's number counts its element's sites in the structure's order."], "caution": "Some of these results are doubtful; see the notes after them.", "structure": {"origin_choice": 2, "cell": {"a": 6.188, "b": 12.814, "c": 6.464}, "sites": [["Ba", "2a", 0.25, 0.25, 0.0308], ["Ba", "4e", 0.25, 0.5039, 0.6873], ["Ag", "2b", 0.25, 0.75, 0.8173], ["Al", "4e", 0.25, 0.6421, 0.1881], ["Al", "4f", 0.5103, 0.25, 0.5347]], "relaxed_in": "r²SCAN", "starting_structure": "a calculated one from the Alexandria database"}, "values": {"sites": {"Ba1": {"Vzz_1e21_V_per_m2": 20.8, "asymmetry": 0.72, "isotope": "137Ba", "quadrupole_coupling_size_MHz": 119, "highest_NQR_line_MHz": 64.3}, "Ba2": {"Vzz_1e21_V_per_m2": -9.76, "asymmetry": 0.4, "isotope": "137Ba", "quadrupole_coupling_size_MHz": 55.7, "highest_NQR_line_MHz": 28.6}, "Ag": {"Vzz_1e21_V_per_m2": -15.2, "asymmetry": 0.53}, "Al1": {"Vzz_1e21_V_per_m2": -0.78, "asymmetry": 0.84, "Vzz_axis": "at 34° to its shortest bond (to Al)", "isotope": "27Al", "quadrupole_coupling_size_MHz": 2.75, "highest_NQR_line_MHz": 0.747}, "Al2": {"Vzz_1e21_V_per_m2": 1.9, "asymmetry": 0.52, "Vzz_axis": "towards a neighbouring Al", "isotope": "27Al", "quadrupole_coupling_size_MHz": 6.73, "highest_NQR_line_MHz": 1.93}}}, "ground_state": {"method": "r²SCAN", "program": "dft", "energy_above_hull_meV_per_atom": 46, "magnetic_order": "none"}, "notes_on_the_results": {"notes": ["By Löwdin's projections, Al1's p orbital along the axis of Vzz holds 0.82 electrons, and the two across it 0.76 each on average; Al2's p orbital along the axis of Vzz holds 0.67 electrons, and the two across it 0.79 each on average. These counts move charge from anions to cations, so they compare only between sites with like neighbours, and to about 0.03 electron. In our tests an imbalance of under 0.2 electron followed the gradient poorly.", "At Ba1, Ba2 and Ag, a coarser mesh of k-points may change the gradient by up to a quarter, or by 0.04 × 10²¹ V/m² where it is small.", "Where the asymmetry is near 1, Vzz's sign and axis say little."]}, "run_times": {"this_property": ["r²SCAN single point with electric field gradients, 2 runs (16 atoms): 12 s (180 k-points) and 17 s (392 k-points) on 16 vCPUs (AMD EPYC).", "r²SCAN single point (16 atoms, 180 k-points): 12 s on 16 vCPUs (AMD EPYC).", "Together these used 11 vCPU-minutes."]}}